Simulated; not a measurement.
{"formula": "Mg2Se3O8", "space_group": "C2/c", "property": "relaxed structure and formation energy", "method": {"name": "r²SCAN", "program": "dft", "known_error": "On oxides and halides in our tests, it missed measured formation enthalpies by 0.07 eV per atom and volumes by 1% on average. Its competing phases and elements may have used any of our builds. Put on one zero, their energies agreed within 0.13 meV per atom in nine of ten, but about one magnetic run in fifty ended in another state."}, "notes": ["A learned potential took the relaxation's first steps, and DFT finished it. No distortion of lower symmetry was looked for, except any that an order of spins or orbitals brings, so the crystal may be unstable against one.", "The hull is built from a list of measured and predicted phases of these elements, in the same method. Most of those were relaxed by a learned potential and then loosely by DFT, which in a few left the potential's cell as it was.", "A label such as Se1 counts that element's sites, in the structure's order.", "The formation energy is relative to hcp Mg, trigonal Se and O₂ molecules.", "The gap in r²SCAN is typically 20 to 30% too narrow, by our tests."], "caution": "Some of these results are doubtful; see the notes after them.", "structure": {"cell": {"a": 12.593, "b": 5.251, "c": 11.558, "beta": 100.65}, "sites": [["Mg", "8f", 0.2355, 0.1637, 0.3567], ["Se", "4e", 0, 0.8831, 0.25], ["Se", "8f", 0.1463, 0.1405, 0.0682], ["O", "8f", 0.0773, 0.0771, 0.344], ["O", "8f", 0.1129, 0.1378, 0.637], ["O", "8f", 0.2035, 0.3171, 0.1875], ["O", "8f", 0.2421, 0.4929, 0.4664]], "relaxed_in": "r²SCAN", "before_relaxation": {"source": "a guess, made by putting other elements into another crystal's structure, and relaxing or resizing it with learned potentials", "space_group": "C2/c", "cell": {"a": 12.563, "b": 5.226, "c": 11.566, "beta": 100.36}, "sites": [["Mg", "8f", 0.2347, 0.1626, 0.3566], ["Se", "4e", 0, 0.8748, 0.25], ["Se", "8f", 0.1462, 0.1388, 0.0687], ["O", "8f", 0.0768, 0.0703, 0.3443], ["O", "8f", 0.1135, 0.1425, 0.6369], ["O", "8f", 0.2026, 0.3169, 0.188], ["O", "8f", 0.2413, 0.4933, 0.4664]]}}, "values": {"formation_energy_eV_per_atom": -1.538, "energy_above_hull_meV_per_atom": 21, "cohesive_energy_eV_per_atom": 4.13, "band_gap_eV": 4.45, "gap_is_direct": false, "least_direct_gap_eV": 4.47, "density_g_per_cm3": 3.66, "volume_Å3_per_atom": 14.45, "magnetic_order": "none", "dimensions_of_bonding": 3, "is_polar": false, "nearest_neighbours_Å": {"Se–O": 1.67, "Mg–O": 2.02}, "neighbours": {"Mg": "6 O at 2.02 to 2.17 Å [MgO₆ octahedron, angles 70 to 103°]", "Se1": "4 O (2 at 1.67 and 2 at 2.10 Å, the nearest two 105° apart)", "Se2": "3 O (1 at 1.71, 1 at 1.72 and 1 at 1.75 Å) [SeO₃ trigonal pyramid]", "O1": "1 Se at 1.67 Å and 1 Mg at 2.02 Å", "O2": "2 Se at 1.75 and 2.10 Å and 1 Mg at 2.16 Å", "O3 and O4": "1 Se at 1.71 to 1.72 Å and 2 Mg at 2.08 to 2.17 Å"}, "shortest_distances_of_other_pairs_Å": {"Mg–Mg": 3.39}, "lowest_mixture_of_other_formulas": [{"formula": "MgSe2O5", "space_group": "Pbcn", "share_of_atoms": 0.615, "formation_energy_eV_per_atom": -1.415, "structure_is_from": "the Materials Project"}, {"formula": "MgSeO3", "space_group": "C2/c", "share_of_atoms": 0.385, "formation_energy_eV_per_atom": -1.79, "structure_is_by_analogy": true}], "energy_above_that_mixture_meV_per_atom": 21}, "notes_on_the_results": {"notes": ["Through its 6 O, Mg shares edges with 1 Mg and 1 Se, and corners with 2 Mg (Mg–O–Mg 124°) and 5 Se. Through its 4 O, Se1 shares corners with 4 Mg and 2 Se (Se–O–Se 119°). Through its 3 O, Se2 shares an edge with 1 Mg, and corners with 3 Mg and 1 Se (Se–O–Se 119°).", "Learned potentials relaxed some other structures of this formula and put them higher, and DFT didn't calculate them, so one may still be lower. The nearest is in space group P-1, and is estimated to lie about 40 meV per atom higher.", "The relaxed crystal is itself among the listed phases, one built by analogy with a form of Mg₂Te₃O₈.", "No moments survive from a start with parallel spins.", "The band gap is indirect, from the zone-boundary point k = (0.5, 0.5, −0.5) to a point near k = (0, 0.4, 0). The least direct gap lies at the zone-boundary point k = (0.5, 0.5, −0.5). Here k is in the reciprocal axes of the conventional cell."]}, "run_times": {"relaxation_and_ground_state": ["The learned potential PET-MAD, first guess at the structure, which DFT may not use (26 atoms): 19 s on 4 vCPUs (AMD EPYC).", "r²SCAN single point, 2 runs (26 atoms): 9 s (98 k-points) and 12 s (30 k-points, spin-polarised) on 16 vCPUs (AMD EPYC).", "r²SCAN relaxation (26 atoms, 30 k-points, 6 steps): 12 s on 16 vCPUs (AMD EPYC).", "r²SCAN single point with band energies, 2 runs (26 atoms, 24 k-points): 10 s (bands at 64 k-points) and 20 s (bands at 52 k-points) on 16 vCPUs (AMD EPYC).", "Together these used 18 vCPU-minutes."]}}